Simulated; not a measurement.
{"formula": "K3NaRu2O8", "space_group": "C2/c", "property": "effective masses", "method": {"name": "r²SCAN without spin–orbit coupling or phonons, as the bare bands' conductivity masses, averaged over each edge's carriers at 300 K", "program": "The DFT code and BoltzTraP2 26.3.1", "known_error": "We have no test on magnets or on bands as narrow as its electrons' and holes', whose masses depend strongly on the functional, and whose real carriers often hop as small polarons."}, "notes": ["A carrier's mass is the harmonic mean over directions.", "The distance to the next band is the least at one k-point, among the states within 0.1 eV of the edge.", "The moments are held in their order, which a real crystal may have lost at 300 K. Another order, even of nearly the same energy, can halve or double a heavy mass.", "Values are capped at 50 mₑ. A heavier mass is only rough, and the interpolation's noise can make it far too light.", "The remaining notes are on the crystal's structure and ground state.", "r²SCAN can choose the wrong magnetic order, or give one to a crystal that really has none."], "caution": "Some of these results are doubtful; see the notes after them.", "structure": {"cell": {"a": 10.244, "b": 5.958, "c": 15.145, "beta": 91.42}, "sites": [["K", "4e", 0, 0.0672, 0.25], ["K", "8f", 0.1706, 0.4705, 0.9188], ["Na", "4a", 0, 0, 0], ["Ru", "8f", 0.1648, 0.4749, 0.6427], ["O", "8f", 0.0677, 0.2336, 0.6234], ["O", "8f", 0.0836, 0.305, 0.0824], ["O", "8f", 0.1818, 0.4316, 0.2521], ["O", "8f", 0.1851, 0.0481, 0.4128]], "relaxed_in": "r²SCAN", "starting_structure": "a calculated one from the Materials Project"}, "values": {"electron_mass_mₑ": 37, "electron_masses_by_direction_mₑ": {"at 7° from c": 26, "along b": 34, "at 7° from the normal to the bc plane": "over 50"}, "electron_density_of_states_mass_mₑ": 16, "effective_density_of_conduction_states_at_300_K_per_cm3": 1.6e+21, "distance_to_the_next_conduction_band_of_its_spin_eV": 0.0, "hole_mass_mₑ": 15, "hole_masses_by_direction_mₑ": {"along b": 5.3, "at 7° from the normal to the ab plane": "over 50", "at 7° from a": "over 50"}, "hole_density_of_states_mass_mₑ": 12, "effective_density_of_valence_states_at_300_K_per_cm3": 1.1e+21, "distance_to_the_next_valence_band_of_its_spin_eV": 0.0}, "ground_state": {"method": "r²SCAN", "program": "dft", "energy_above_hull_meV_per_atom": 21, "magnetic_order": "antiferromagnetic"}, "notes_on_the_results": {"notes": ["Electrons: 26.2 mₑ at 7° from c, 33.8 along b and 74 at 7° from the normal to the bc plane, with a harmonic mean of 36.9. Their density-of-states mass, with all bands and valleys, is 15.8 mₑ. At the edge's own wavevector, the next band of its spin lies 0.02 eV higher. Among the states within 0.1 eV of the edge, that vertical distance falls to zero.", "Holes: 5.29 mₑ along b, 97 at 7° from the normal to the ab plane and 500 at 7° from a, with a harmonic mean of 14.9. Their density-of-states mass, with all bands and valleys, is 12.4 mₑ. At the edge's own wavevector, the next band of its spin lies 0.01 eV lower. Among the states within 0.1 eV of the edge, that vertical distance falls to zero.", "The gap of these bands, 1.26 eV, is well under HSE06's, 2.59, so their edges may be other states than the real ones, or have other shapes.", "The magnetic cell is twice as large as the crystal's primitive cell. That folds the bands, so the next band can be the same one, brought from another wavevector.", "The remaining notes are on the crystal's structure and ground state.", "Without a U, the gap in r²SCAN of a compound with moments on an open d shell can be several times too narrow.", "The ground state leaves out spin–orbit coupling, which is strong on Ru, and can change or remove the moments, and with them the order and any gap."]}, "run_times": {"this_property": ["r²SCAN single point with band energies, 5 runs (56 atoms, 48 k-points, spin-polarised): from 41 s (bands at 2 k-points) to 7.3 min (bands at 320 k-points) on 16 vCPUs (AMD EPYC), summing to 19 min.", "BoltzTraP2, band interpolation and Boltzmann transport (56 atoms, 32 bands, 70 irreducible k-points): 5 s on 4 vCPUs (AMD EPYC).", "Together these used 5.0 vCPU-hours."]}}